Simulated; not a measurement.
{"formula": "Zr2Pd9Ag", "space_group": "P4/mmm", "property": "electric field gradients and quadrupole couplings", "method": {"name": "r²SCAN", "program": "dft", "known_error": "In our tests on 74 crystals, 83 quadrupole couplings of various elements lay typically 10% from the measured ones, and within 25% four times in five, though small ones can be far off."}, "caution": "Some of these results are doubtful; see the notes after them.", "structure": {"cell": {"a": 3.992, "c": 11.946}, "sites": [["Zr", "2g", 0, 0, 0.3278], ["Pd", "1c", 0.5, 0.5, 0], ["Pd", "2e", 0, 0.5, 0.5], ["Pd", "2h", 0.5, 0.5, 0.3358], ["Pd", "4i", 0, 0.5, 0.17], ["Ag", "1a", 0, 0, 0]], "relaxed_in": "r²SCAN", "starting_structure": "a calculated one from the Alexandria database"}, "values": {"sites": null}, "ground_state": {"method": "r²SCAN", "program": "dft", "energy_above_hull_meV_per_atom": 1, "magnetic_order": "none"}, "notes_on_the_results": {"notes": ["The gradients are for atoms at rest. Vzz is the tensor's principal value of largest size, in 10²¹ V/m², and η its asymmetry. C_Q is the size of eQVzz/h, for ¹⁰⁵Pd, which has spin 5/2 and Q = +660 mb (Stone, IAEA, INDC(NDS)-0833, 2021). A site's number counts its element's sites in the structure's order. None is given as a value, since a gradient at Pd didn't settle.", "The gradient at Pd1 didn't settle, since its Vzz of about −0.36 changes by 0.25 on a coarser mesh of k-points.", "At Pd2, Vzz = −9.19 at right angles to c and η = 0.40, so ¹⁰⁵Pd has C_Q = 147 MHz and its highest NQR line at 42.7 MHz.", "At Pd3, Vzz = −9.79 along c and η = 0, so ¹⁰⁵Pd has C_Q = 156 MHz and its highest NQR line at 46.9 MHz.", "At Pd4, Vzz = −6.22 at right angles to c and η = 0.43, so ¹⁰⁵Pd has C_Q = 99.3 MHz and its highest NQR line at 28.8 MHz.", "By Löwdin's projections, Pd2's d orbitals hold 9.32 electrons, and dxy + dx²−y² − (dxz + dyz)/2 − dz² is −0.04, with z along the axis of Vzz; Pd3's d orbitals hold 9.31 electrons, and dxy + dx²−y² − (dxz + dyz)/2 − dz² is −0.05, with z along the axis of Vzz; Pd4's d orbitals hold 9.34 electrons, and dxy + dx²−y² − (dxz + dyz)/2 − dz² is −0.04, with z along the axis of Vzz. These counts move charge from anions to cations, so they compare only between sites with like neighbours, and to about 0.03 electron. A positive imbalance makes Vzz more positive, but uneven p orbitals, which aren't counted, often outweigh it.", "Vzz at other sites: Zr −0.26, Ag +1.90.", "At another element's site that isn't called unsure, a coarser mesh of k-points may change the gradient by up to a quarter, or by 0.04 × 10²¹ V/m² where it is small."]}, "run_times": {"this_property": ["r²SCAN single point with electric field gradients (12 atoms, 968 k-points): 14 s on 16 vCPUs (AMD EPYC).", "r²SCAN single point with electric field gradients (12 atoms, 486 k-points): 27 s on 4 vCPUs (AMD EPYC).", "r²SCAN single point (12 atoms, 486 k-points): 41 s on 4 vCPUs (AMD EPYC).", "Together these used 8.3 vCPU-minutes."]}}